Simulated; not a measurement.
{"formula": "Rh2VGa", "space_group": "P4/mmm", "property": "magnetic ground state among collinear orders", "method": {"name": "r²SCAN", "program": "dft", "known_error": "On metals of V to Ni other than oxides and halides in our tests, it told rightly whether a magnet has a net moment or is an antiferromagnet in 82 of 96, made strong magnets' net moments 14% too large on average, and gave moments to 13 of 22 that have no magnetic order. Its competing phases and elements may have used any of our builds. Put on one zero, their energies agreed within 0.13 meV per atom in nine of ten, but about one magnetic run in fifty ended in another state."}, "notes": ["The moments are spins alone, and a site's is that within a sphere whose radius is about 0.4 of its atom's shortest bond.", "Plain r²SCAN's moments in the antiferromagnetic metals that we tested were about right where the measured ones are large, but 1 to 2 μB too high where those are about 2 μB or less. Plain r²SCAN also gives moments, small or large, to many metals that have no magnetic order."], "caution": "Some of these results are doubtful; see the notes after them.", "structure": {"cell": {"a": 2.828, "c": 6.782}, "sites": [["Rh", "2g", 0, 0, 0.2554], ["V", "1c", 0.5, 0.5, 0], ["Ga", "1d", 0.5, 0.5, 0.5]], "relaxed_in": "r²SCAN", "starting_structure": "a calculated one from the Alexandria database"}, "values": {"magnetic_order": "antiferromagnetic", "kind_of_order_is_decided_in_this_method": true, "net_moment_μB_per_formula_unit": 0.0, "site_moments_μB": {"V": [0.97, -0.97]}, "list_of_orders": [{"order": "spins opposed in none of the V–V pairs at 2.83 Å and all at 6.79 Å", "energy_meV_per_magnetic_atom": -12.2}, {"order": "the ground state's order (spins opposed in half of the V–V pairs at 2.83 Å and none at 6.79 Å)", "energy_meV_per_magnetic_atom": -11.6}, {"order": "spins opposed in half of the V–V pairs at 2.83 Å and half at 6.79 Å", "energy_meV_per_magnetic_atom": -11.4}, {"order": "spins opposed in half of the V–V pairs at 2.83 Å and all at 6.79 Å", "energy_meV_per_magnetic_atom": -9.9}, {"order": "parallel spins", "energy_meV_per_magnetic_atom": 0}]}, "ground_state": {"method": "r²SCAN", "program": "dft", "energy_above_hull_meV_per_atom": 27}, "notes_on_the_results": {"notes": ["By their coarse meshes of k-points, the list's energies can be several meV off.", "The crystal lies 27 meV per atom above another structure of this formula, one from OQMD in space group I4/mmm.", "Spins are opposed in half of the V–V pairs at 2.83 Å and in half at 4.00 Å. The spins form (110) layers 2.0 Å apart, two up and two down.", "This is the lowest state found from 11 collinear starts. The list's distances and energies, per V, are from rougher runs with fewer k-points, on the structure relaxed from parallel spins. With the two compared states relaxed and with the full k-points, this state lies 20 meV per V below parallel spins. The order that is lowest in the list ends 9.5 meV per V above this one. The list leaves out further states, from −6.6 up.", "By our own fit to the orders' energies, the couplings compete. So a non-collinear order, which this search leaves out, may be lower.", "In its magnetic order, a distortion shifts atoms by up to 0.04 Å, which is averaged out in the structure that is given."]}}